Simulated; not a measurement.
{"formula": "Pt2Ag5Au4", "space_group": "P2/m", "property": "Bader charges", "method": {"name": "r²SCAN, with Bader's analysis of the density", "program": "our DFT code", "known_error": "In our tests on over 100 crystals, our DFT code's and VASP's mean charges of an element differed by 0.01 e in the median, and by about 0.3 e at most, in perchlorates, where our DFT code's match a calculation with all the electrons."}, "notes": ["Sites are numbered by element in the order of the structure's list, and are given only where an element's atoms differ by 0.05 e or more.", "A Bader charge is not an oxidation state: in a salt it's usually smaller, and in an alloy it also counts how the atoms share the space.", "Our own script averages the atoms' charges, and gives any maximum of the density on a bond between two like atoms of a non-metal or metalloid to those atoms.", "Electrons between the atoms, as in an electride, count as an atom's unless the density has a maximum there.", "The values leave out spin–orbit coupling."], "structure": {"cell": {"a": 7.35, "b": 2.82, "c": 9.272, "beta": 94.85}, "sites": [["Pt", "2m", 0.4323, 0, 0.363], ["Ag", "1a", 0, 0, 0], ["Ag", "2m", 0.0561, 0, 0.3086], ["Ag", "2m", 0.3142, 0, 0.8443], ["Au", "2n", 0.2264, 0.5, 0.5676], ["Au", "2n", 0.3165, 0.5, 0.1141]], "relaxed_in": "r²SCAN", "starting_structure": "a calculated one from the Alexandria database"}, "values": {"mean_charges_e": {"Pt": -0.17, "Ag": 0.2, "Au": -0.16}, "charges_of_unlike_sites_e": {"Ag1": 0.15, "Ag2": 0.21, "Ag3": 0.21, "Au1": -0.12, "Au2": -0.2}, "mean_basin_volumes_Å3": {"Pt": 17.2, "Ag": 16.6, "Au": 18.5}}, "ground_state": {"method": "r²SCAN", "program": "our DFT code", "energy_above_hull_meV_per_atom": 74, "magnetic_order": "none"}, "run_times": {"this_property": ["Our DFT code, r²SCAN single point with Bader charges (11 atoms, 440 k-points): 22 s on 16 vCPUs (Intel Xeon)."]}}